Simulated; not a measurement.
{"formula": "Lu2(CN2)3", "space_group": "R-3c", "property": "Raman spectrum", "method": {"name": "harmonic modes at Γ, from force constants, Born charges and Raman tensors by perturbation theory in r²SCAN, with Placzek's formula for a powder's areas at 532 nm and 300 K, off resonance", "program": "The DFT code, with our own scripts for the modes, their symmetries and their areas", "known_error": "In our tests on 40 insulators, half of 110 measured Raman lines were met within 1.4%, and nine in ten within 7%; the line of largest area was the one that is measured strongest in 8 of 10 crystals (whose spectra we took from memory), and no efficiency was set against a measured one."}, "notes": ["Strongest means of largest area. Widths aren't calculated, and a narrow line may stand taller.", "Only a few kinds of bond are examined in naming a mode's motion, so it may also stretch others.", "The remaining notes are on the crystal's structure and ground state.", "The gap in r²SCAN is typically 20 to 30% too narrow, by our tests."], "caution": "Some of these results are doubtful; see the notes after them.", "structure": {"cell": {"a": 6.269, "c": 29.46}, "sites": [["Lu", "12c", 0, 0, 0.1641], ["C", "18e", 0.2965, 0, 0.25], ["N", "36f", 0.0042, 0.4099, 0.9559]], "relaxed_in": "r²SCAN", "starting_structure": "a measured one from the Crystallography Open Database"}, "values": {"lines_allowed_by_symmetry": 16, "strongest_line_cm-1": 362, "strongest_line_percent_of_area": 23, "strongest_line_efficiency_1e-9_per_cm_per_sr": 240, "total_efficiency_1e-9_per_cm_per_sr": 1000, "lines": [{"frequency_cm-1": 91, "symmetry": "A1g", "area_percent_of_strongest": 1, "kinetic_energy_and_motion": "Lu 92%"}, {"frequency_cm-1": 125, "symmetry": "Eg", "area_percent_of_strongest": 3, "kinetic_energy_and_motion": "Lu 48%, N 37%"}, {"frequency_cm-1": 137, "symmetry": "Eg", "area_percent_of_strongest": 8, "kinetic_energy_and_motion": "Lu 49%, N 36%"}, {"frequency_cm-1": 164, "symmetry": "Eg", "area_percent_of_strongest": 25, "kinetic_energy_and_motion": "Lu 78%, N 20%"}, {"frequency_cm-1": 177, "symmetry": "A1g", "area_percent_of_strongest": "<1", "kinetic_energy_and_motion": "N 89%; turns CN₂ groups"}, {"frequency_cm-1": 180, "symmetry": "Eg", "area_percent_of_strongest": 48, "kinetic_energy_and_motion": "N 71%, Lu 21%"}, {"frequency_cm-1": 322, "symmetry": "Eg", "area_percent_of_strongest": 95, "kinetic_energy_and_motion": "N 70%, C 30%; shifts CN₂ groups"}, {"frequency_cm-1": 333, "symmetry": "A1g", "area_percent_of_strongest": 8, "kinetic_energy_and_motion": "N 67%, C 28%; shifts CN₂ groups"}, {"frequency_cm-1": 345, "symmetry": "Eg", "area_percent_of_strongest": 18, "kinetic_energy_and_motion": "N 80%, C 18%; shifts CN₂ groups"}, {"frequency_cm-1": 362, "symmetry": "Eg", "area_percent_of_strongest": 100, "kinetic_energy_and_motion": "N 82%, C 17%; stretches Lu–N"}, {"frequency_cm-1": 641, "symmetry": "Eg", "area_percent_of_strongest": 6, "kinetic_energy_and_motion": "C 65%, N 35%; bends CN₂ groups"}, {"frequency_cm-1": 680, "symmetry": "Eg", "area_percent_of_strongest": 6, "kinetic_energy_and_motion": "C 61%, N 39%; bends CN₂ groups"}, {"frequency_cm-1": 694, "symmetry": "A1g", "area_percent_of_strongest": 2, "kinetic_energy_and_motion": "C 61%, N 39%; bends CN₂ groups"}, {"frequency_cm-1": 1367, "symmetry": "Eg", "area_percent_of_strongest": 14, "kinetic_energy_and_motion": "N 100%; stretches C–N symmetrically"}, {"frequency_cm-1": 1374, "symmetry": "A1g", "area_percent_of_strongest": 80, "kinetic_energy_and_motion": "N 100%; stretches C–N symmetrically"}, {"frequency_cm-1": 2069, "symmetry": "Eg", "area_percent_of_strongest": 12, "kinetic_energy_and_motion": "C 71%, N 29%; stretches C–N antisymmetrically"}], "optical_modes_by_where_symmetry_allows_them": {"Raman": "5A1g + 11Eg", "infrared": "5A2u + 10Eu", "neither Raman nor infrared": "5A1u + 6A2g"}, "mean_electronic_permittivity": 3.63}, "ground_state": {"method": "r²SCAN", "program": "dft", "energy_above_hull_meV_per_atom": 0, "magnetic_order": "none"}, "notes_on_the_results": {"notes": ["The line at 322 cm⁻¹ is 95% as strong as the strongest, so a small error could make them change places.", "A separate calculation of its harmonic spectrum, by frozen waves, found no imaginary mode at its own wavevectors."]}, "run_times": {"this_property": ["r²SCAN DFPT Γ-point phonons, permittivity and Born charges with their ground state (22 atoms, 32 k-points, further k-points of its own for the field's response): 33 s on 16 vCPUs (AMD EPYC).", "r²SCAN DFPT Raman tensors and χ⁽²⁾ with their ground state (22 atoms, 3×3×3 k-mesh, 5×5×5 k-mesh for the density and further k-points of its own for the field's response): 87 s on 16 vCPUs (Intel Xeon).", "Together these used 32 vCPU-minutes."]}}